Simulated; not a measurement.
{"formula": "RuAl", "space_group": "Pm-3m", "property": "the thermal expansion, the Grüneisen parameter, and the volume and bulk modulus when warm", "method": {"name": "quasi-harmonic phonons, starting from the crystal as relaxed in r²SCAN", "program": "The DFT code; the learned potential PET-OMAD; the learned potential PET-MAD; the learned potential PET-OMat", "settings": {"functional": "PBEsol", "axes": false}, "run_in": "PBEsol", "by_quantity": ["bulk modulus: PBEsol, Reuss's bound at 300 K, on the crystal relaxed again in that", "Grüneisen parameter, linear thermal expansion: PBEsol, quasi-harmonic to first order, at 300 K, on the crystal relaxed again in that", "heat capacity: PBEsol, quasi-harmonic to first order, at constant pressure, with the electrons' part, if any, at 300 K, on the crystal relaxed again in that", "mean linear thermal expansion: PBEsol, quasi-harmonic to first order, on the crystal relaxed again in that"], "in_general": "Phonons at a few wavevectors are calculated with the crystal pulled and pushed, after relaxing it in the chosen functional. Grüneisen's relation gives the expansion, at the volume of 0 K. Further anharmonicity and magnetic disorder are left out. For 50 simple crystals at 300 K, PBEsol and r²SCAN were typically 5–10% off measurement, and one time in ten a quarter off (Adachi, 2009; Corruccini and Gniewek, 1961; others). The DFT code gives the forces and stresses. Our own scripts take the compliance and the phonons by finite differences, and sum over the modes. Learned potentials, on structures that they relaxed, usually guide the choice of wavevectors and swelling.", "caveats": ["Learned potentials only chose its wavevectors and screened its stability.", "This first-order formula was chosen here over the full quasi-harmonic one because it matched measured expansions better, and this crystal may have been among those compared."]}, "values": {"mean_linear_thermal_expansion_at_300_K_by_PBEsol_in_10⁻⁶/K": 8.1, "mean_linear_thermal_expansion_from_300_to_1000_K_by_PBEsol_in_10⁻⁶/K": 9.0, "mean_Grüneisen_parameter_at_300_K_by_PBEsol": 1.83, "thermal_pressure_coefficient_at_300_K_by_PBEsol_in_MPa/K": 5.22, "Reuss_bulk_modulus_at_300_K_by_PBEsol_in_GPa": "211.6 (and 218.8 at 0 K without vibrations)", "heat_capacity_at_constant_pressure_at_300_K_by_PBEsol_in_J/(K·mol_of_atoms)": 23.0, "volume_at_300_K_with_vibrations_by_PBEsol_in_Å³_per_atom": "13.3 (and 13.18 without them)", "mean_linear_thermal_expansion_at_300_K_in_the_full_quasi-harmonic_approximation_by_PBEsol_in_10⁻⁶/K": 8.4, "share_of_the_positive_part_of_the_expansion_at_300_K_that_modes_with_a_negative_Grüneisen_parameter_cancel_by_PBEsol_in_%": 0}, "structure": {"cell": {"a": 2.982}, "sites": [["Ru", "1a", 0, 0, 0], ["Al", "1b", 0.5, 0.5, 0.5]], "relaxed_in": "r²SCAN", "starting_structure": "a measured one from the Crystallography Open Database"}, "notes_on_the_results": {"notes": ["Thermal expansion, quasi-harmonic to first order, in the DFT code with PBEsol, after relaxing the crystal again in that method, to 13.18 Å³ per atom. The phonons are frozen waves at 5 special wavevectors, in supercells of up to 8 atoms, with the crystal pulled and pushed by up to 0.8%. The wavevectors were chosen by the learned potentials PET-OMAD and PET-MAD, which give 8.3 and 9.3 × 10⁻⁶/K for the mean coefficient, on structures that the potentials relaxed and DFT didn't. In our tests such a set typically missed a denser one's mean coefficient by 1%, and one time in ten by 4%.", "At 300 K the mean linear coefficient is 8.1 × 10⁻⁶/K. The mean coefficient is 4.0 at 100 K, 7.0 at 200 K, 8.6 at 400 K, 8.8 at 500 K, 9.1 at 700 K, 9.4 at 1000 K and 9.6 at 1300 K, and averages 9.0 from 300 to 1000 K. The modes and the stiffness are kept as at 0 K, so a real crystal's coefficient usually rises further when hot.", "At 300 K the coefficient is the mean Grüneisen parameter, 1.83, times the heat capacity, 2.85 J/(K cm³), over three times the bulk modulus, 215.1 GPa by Reuss's bound, all at the volume that zero-point motion gives at 0 K. The first two multiply to the thermal pressure coefficient, by which the pressure rises at fixed volume: 5.22 MPa/K. The full quasi-harmonic approximation, which lets the crystal soften as it swells and here, as a simplification, takes each frequency as a straight line in the strain, gives 8.4 × 10⁻⁶/K, which is no surer.", "The lower half of the modes, at 150 cm⁻¹ on average and with 88% of their kinetic energy on Ru, have a Grüneisen parameter of 1.79, and add 4.1 × 10⁻⁶/K to the mean coefficient. For the upper half (323 cm⁻¹, 88% on Al) those are 1.91 and 3.8. In our test, a finer set of wavevectors typically moved such a parameter by under 0.1, but by up to 0.4, and a frequency by up to 6%. The electrons add 0.2 × 10⁻⁶/K to the mean coefficient. No mode at these wavevectors has a negative Grüneisen parameter.", "Zero-point motion changes the static crystal's volume by +0.46%, and warming to 300 K by a further +0.45%, which makes 13.30 Å³ per atom. That takes the bulk modulus from the static crystal's 218.8 GPa to 211.6. The heat capacity at 300 K is 22.7 J/(K·mol of atoms) at constant volume, and 23.0 at constant pressure. Of each, 0.5 is the electrons'.", "The calculated modes' frequencies follow, in cm⁻¹ at the volume of 0 K, with each one's Grüneisen parameter under an even pressure in brackets. At q = (1/4, 0, 0), which stands for 12.5% of the zone: 2 × 108 (1.59), 152 (1.97), 2 × 307 (1.89), 321 (1.95). At q = (1/4, 1/4, 0), which stands for 25.0% of the zone: 93 (1.53), 141 (1.66), 183 (1.98), 300 (1.88), 318 (1.78), 332 (2.07). At q = (1/2, 1/4, 0), which stands for 25.0% of the zone: 141 (1.73), 159 (1.78), 175 (1.67), 287 (1.86), 331 (1.98), 349 (1.97). At q = (1/2, 1/4, 1/4), which stands for 25.0% of the zone: 149 (1.42), 150 (1.93), 178 (2.18), 314 (1.74), 329 (2.03), 347 (1.96). At q = (1/2, 1/2, 1/4), which stands for 12.5% of the zone: 2 × 153 (2.06), 191 (1.91), 313 (1.78), 2 × 350 (1.91). Here q is in the reciprocal axes of the conventional cell.", "In DFT the crystal is stable at the wavevectors that were calculated, near the volume that zero-point motion gives it, and hasn't been tested elsewhere. The electrons are smeared by 0.25 eV, which can hide an instability that comes from states near the Fermi level. The crystal is stable throughout the zone in the learned potentials PET-OMAD, PET-MAD and PET-OMat, on structures that the potentials relaxed and DFT didn't. Left out are defects, melting and other changes of phase, and any anharmonicity beyond the modes' shift with strain."], "on_the_method": {"caveats": ["The wavevectors were chosen by the learned potentials PET-OMAD and PET-MAD, which give 8.3 and 9.3 × 10⁻⁶/K for the mean coefficient, on structures that the potentials relaxed and DFT didn't. In our tests such a set typically missed a denser one's mean coefficient by 1%, and one time in ten by 4%.", "For the upper half (323 cm⁻¹, 88% on Al) those are 1.91 and 3.8. In our test, a finer set of wavevectors typically moved such a parameter by under 0.1, but by up to 0.4, and a frequency by up to 6%."]}}, "run_times": {"this_calculation": ["PBEsol single point, 17 runs: from 1 s (2 atoms, 500 k-points) to 19 s (8 atoms, 280 k-points) on 4 vCPUs, summing to 1.9 min.", "PBEsol relaxation, 2 runs (2 atoms, 4 steps): 5 s (3,456 k-points) and 9 s (8,788 k-points) on 4 vCPUs (Intel Xeon).", "The learned potential PET-OMAD, relaxation, and quasi-harmonic phonons in supercells (2-atom unit cell): 22 s on 4 vCPUs (Intel Xeon).", "The learned potential PET-MAD, relaxation, and quasi-harmonic phonons in supercells (2-atom unit cell): 27 s on 4 vCPUs (Intel Xeon).", "The learned potential PET-OMat, relaxation, and quasi-harmonic phonons in supercells (2-atom unit cell): 22 s on 4 vCPUs (Intel Xeon).", "Together these used 13 vCPU-minutes."]}}